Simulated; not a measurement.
{"formula": "Ta5Mn4Rh", "space_group": "P4/mmm", "property": "optical response and colour of a metal", "method": {"name": "r²SCAN", "program": "dft", "known_error": "In our tests on 21 metals, its reflectance near 633 nm missed the measured one by 4 percentage points in the median, but by 19 to 28 in copper, TiN and AuAl₂, and in an earlier test by 38 in VN."}, "notes": ["The spectrum is that of independent particles, without local fields or spin–orbit coupling. The free electrons' damping isn't calculated, but taken as 0.1 eV. The transitions between bands are smeared by 0.1 eV, and their lifetimes, which would smooth peaks and dips, are left out.", "A reflectance is a flat surface's at normal incidence, and the colour is that of its mirror reflection in daylight. They and ε are means over polarisations. The film is free-standing and has that mean ε, and the sunlight is AM1.5G. The sphere is far smaller than the wavelength, and a value for a range is a mean over photon energy.", "These are the figures of the magnetic order that is given, and can change much with that order. The plasma energy and colour can be far off if the moments are false.", "The lowest plasmon is taken as the first energy at which ε₁ rises through zero with an ε₂ under 2, or under 5 if that zero is sharp. The strongest peak of energy loss can lie far higher. Over 8 eV ε₁ often grazes zero, so the plasmon can be many eV wide, and another zero could have counted. Its energy hasn't been tested against measurement.", "The remaining notes are on the crystal's structure and ground state.", "The magnetic orders were compared without spin–orbit coupling, which is strong on Rh, and can change which is lowest."], "caution": "The crystal's structure or ground state is in some doubt; see the notes after the results.", "structure": {"cell": {"a": 3.042, "c": 15.653}, "sites": [["Ta", "1a", 0, 0, 0], ["Ta", "2g", 0, 0, 0.1942], ["Ta", "2g", 0, 0, 0.388], ["Mn", "2h", 0.5, 0.5, 0.0973], ["Mn", "2h", 0.5, 0.5, 0.293], ["Rh", "1d", 0.5, 0.5, 0.5]], "relaxed_in": "r²SCAN", "starting_structure": "a calculated one from the Alexandria database"}, "values": {"unscreened_plasma_energy_of_free_electrons_eV": 3.48, "least_unscreened_plasma_energy_over_polarisations_eV": 2.52, "polarisation_of_plasmon_and_onset": "across c", "lowest_plasmon_eV": 22.38, "interband_onset_eV": null, "reflectance_percent": {"450 nm": 56, "550 nm": 57, "633 nm": 57, "650 nm": 56}, "permittivity_at_633_nm": {"ε1": 14, "ε2": 31}, "interband_ε2": {"0.5 eV": 64, "0.75 eV": 47, "1 eV": 24, "1.25 eV": 25, "1.5 eV": 26, "2 eV": 31, "3 eV": 27, "5 eV": 15}, "colour_CIELAB": {"L*": 80, "a*": 0, "b*": 0, "C*": 0}, "sunlight_absorbed_by_an_opaque_piece_percent": 43, "daylight_through_a_10_nm_film_percent": 13, "width_of_hyperbolic_range_eV": 0.0, "absorption_of_a_small_sphere_in_water_um2_per_um3": {"400 to 700 nm": 7.9, "700 to 1350 nm": 3.7}, "mean_interband_ε2_from_800_to_2500_nm": 34}, "ground_state": {"method": "r²SCAN", "program": "dft", "energy_above_hull_meV_per_atom": 56, "magnetic_order": "ferromagnetic", "kind_of_order_is_decided_in_this_method": false}, "notes_on_the_results": {"notes": ["The free electrons' plasma energy is 3.48 eV (3.9 across c and 2.5 along c). The plasmon is given for light polarised across c, where the crystal conducts best. That polarisation's ε₁ first rises through zero at 0.95 eV, but with an ε₂ of 27 that is too damped to count as a plasmon. The lowest zero that is sharp, or has little loss, is the plasmon at 22.38 eV.", "Up to 8 eV, the mean ε₂ of the transitions between bands has a local peak of 31 at 2.0 eV. For light polarised across c, the ε₂ of the transitions between bands is already over 1 at 0.3 eV, the lowest energy that is looked at, so no onset is given. A clear window, in which it stays under 1 just above the plasmon, is looked for only where the plasmon lies under 5 eV.", "The absorption of a small sphere of it in water has no strong, clear peak between 0.5 and 5 eV, but rises to 35 μm² per μm³ by 5 eV. The sphere's plasmon needs ε₁ near −3.5 and a small ε₂.", "From 0.32 eV to 0.55 eV, ε₁ is negative for one polarisation and positive for another, and that is the widest of several such stretches. But to count as hyperbolic it has to be larger in size than ε₂ in both, and no such range is 0.05 eV wide. Within that stretch it comes nearest at 0.44 eV, where ε is −35 + 69i across c and 30 + 92i along c.", "The remaining notes are on the crystal's structure and ground state.", "The magnetic order is undecided, since the lowest states are too close to rank with confidence. DFT often gives a metal weak moments that the real one lacks, so this one's may not be real."]}, "run_times": {"this_property": ["r²SCAN single point with independent-particle optics (10 atoms, 576 k-points, 288-point k-mesh for the optics, 168 bands, k·p interpolation between the k-points, spin-polarised): 4.6 min on 4 vCPUs (AMD EPYC)."]}}